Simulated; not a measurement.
{"formula": "KAg2SnCl8", "space_group": "P-1", "property": "relaxed structure and formation energy", "method": {"name": "r²SCAN+rVV10", "program": "dft"}, "notes": ["The values with spin–orbit coupling rest on a further run, with no atom moved. All the others leave it out.", "The hull is built from a list of measured and predicted phases of these elements, in the same method. Most of those were relaxed by a learned potential and then loosely by DFT, which in a few left the potential's cell as it was.", "In our tests the cohesive energies of 22 transition metals missed by 0.4 eV per atom on average, and a compound carries its elements' errors in proportion.", "The states at the Fermi level are averaged over about 0.1 eV.", "A label such as Cl1 counts that element's sites, in the structure's order.", "The formation energy is relative to bcc K, fcc Ag, grey Sn and Cl₂ molecules.", "Our list of phases has no other structure of this formula, so none was compared."], "caution": "Some of these results are doubtful; see the notes after them.", "structure": {"cell": {"a": 6.238, "b": 6.463, "c": 8.265, "alpha": 94.42, "beta": 112.38, "gamma": 88.76}, "sites": [["K", "1a", 0, 0, 0], ["Ag", "2i", 0.4378, 0.4129, 0.775], ["Sn", "1b", 0, 0, 0.5], ["Cl", "2i", 0.1805, 0.3204, 0.4641], ["Cl", "2i", 0.2203, 0.8061, 0.3533], ["Cl", "2i", 0.2143, 0.4894, 0.975], ["Cl", "2i", 0.3233, 0.9594, 0.7823]], "relaxed_in": "r²SCAN+rVV10", "before_relaxation": {"source": "a calculated one from the Alexandria database", "space_group": "P-1", "cell": {"a": 6.717, "b": 6.846, "c": 8.678, "alpha": 94.6, "beta": 106.85, "gamma": 100.97}, "sites": [["K", "1a", 0, 0, 0], ["Ag", "2i", 0.4394, 0.4026, 0.8011], ["Sn", "1b", 0, 0, 0.5], ["Cl", "2i", 0.205, 0.3544, 0.5161], ["Cl", "2i", 0.2107, 0.8792, 0.3441], ["Cl", "2i", 0.2208, 0.4968, 0.9869], ["Cl", "2i", 0.2717, 0.969, 0.7584]]}}, "values": {"formation_energy_eV_per_atom": -1.115, "energy_above_hull_meV_per_atom": 72, "cohesive_energy_eV_per_atom": 2.88, "band_gap_eV": 0.0, "states_at_fermi_level_per_eV_per_atom": 0.15, "unenhanced_sommerfeld_coefficient_mJ_per_K2_per_mol_of_atoms": 0.35, "density_g_per_cm3": 3.55, "volume_Å3_per_atom": 25.6, "magnetic_order": "none", "formation_energy_with_spin_orbit_eV_per_atom": -1.113, "band_gap_with_spin_orbit_eV": 0.0, "states_at_fermi_level_with_spin_orbit_per_eV_per_atom": 0.15, "dimensions_of_bonding": 3, "is_polar": false, "nearest_neighbours_Å": {"Ag–Cl": 2.41, "Sn–Cl": 2.43, "K–Cl": 3.07}, "neighbours": {"K": "12 Cl at 3.07 to 3.98 Å", "Ag": "5 Cl (3 at 2.41 to 2.55 and 2 at 3.01 to 3.04 Å) [1 more Cl at 3.59 Å]", "Sn": "6 Cl (2 at 2.43, 2 at 2.46 and 2 at 2.47 Å) [SnCl₆ octahedron]", "Cl1": "1 Sn at 2.47 Å and 1 Ag at 2.49 Å (Sn–Cl–Ag 100°)", "Cl2": "1 Sn at 2.43 Å, 1 Ag at 3.01 Å and 1 K at 3.07 Å", "Cl3": "2 Ag at 2.41 and 2.55 Å (93° apart) and 2 K at 3.51 and 3.55 Å", "Cl4": "1 Sn at 2.46 Å, 1 Ag at 3.04 Å and 2 K at 3.17 and 3.91 Å"}, "shortest_distances_of_other_pairs_Å": {"Ag–Ag": 3.59, "Ag–Sn": 3.79}, "lowest_mixture_of_other_formulas": [{"formula": "K2SnCl6", "space_group": "P2_1/c", "share_of_atoms": 0.375, "formation_energy_eV_per_atom": -1.794, "structure_is_from": "the Materials Project"}, {"formula": "Ag3Cl5", "space_group": "C2/m", "share_of_atoms": 0.333, "formation_energy_eV_per_atom": -0.621, "structure_is_by_analogy": true}, {"formula": "Ag2SnCl6", "space_group": "Pnnm", "share_of_atoms": 0.188, "formation_energy_eV_per_atom": -0.984, "structure_is_from": "OQMD"}, {"formula": "SnCl4", "space_group": "P2_1/c", "share_of_atoms": 0.104, "formation_energy_eV_per_atom": -1.183, "structure_is_from": "the Materials Project"}], "energy_above_that_mixture_meV_per_atom": 72}, "notes_on_the_results": {"notes": ["DFT reaches this structure both by itself and after a learned potential has taken the relaxation's first steps. No distortion of lower symmetry was looked for, except any that an order of spins or orbitals brings, so the crystal may be unstable against one.", "The crystal's relaxation moved far from the starting structure.", "Through its 5 Cl, Ag shares edges with 1 Ag and 1 Sn, and a corner with 1 Sn. Through its 6 Cl, Sn shares edges with 2 Ag, and corners with 2 Ag. That count leaves out K.", "The crystal's strongest bonds, judged by their lengths, formed layers before its relaxation, and now form a three-dimensional network. A bond that joins them, Ag–Cl, has shortened from 3.73 to 3.01 Å.", "No lower state came from starting with parallel or opposed spins.", "Its Fermi level lies about 0.4 eV below a gap of about 1.9 eV, with 1 hole between them for every 12 atoms.", "By the formula's charges, there are holes on its Ag or its anions, which r²SCAN+rVV10 may spread too far. So the real crystal may have moments or a gap, as most other salts with such holes do in our calculations."], "on_the_method": {"known_error": "On compounds with a large volume per atom in our tests, it missed measured formation enthalpies by 0.06 eV per atom and volumes by 1.7% on average. Its competing phases and elements may have used any of our builds. Put on one zero, their energies agreed within 0.13 meV per atom in nine of ten, but about one magnetic run in fifty ended in another state."}}, "run_times": {"relaxation_and_ground_state": ["The learned potential PET-MAD, first guess at the structure, which DFT may not use (12 atoms): 20 s on 4 vCPUs (AMD EPYC).", "r²SCAN+rVV10 single point, 13 runs: from 4 s (12 atoms, 75 k-points, light settings) to 25 s (24 atoms, 40 k-points, spin-polarised, light settings) on 16 vCPUs, summing to 2.7 min.", "r²SCAN+rVV10 relaxation, 7 runs (12 atoms): from 12 s (60 k-points, 2 steps) to 1.7 min (120 k-points, spin-polarised, 12 steps) on 16 vCPUs, summing to 5.1 min.", "r²SCAN+rVV10 single point with band energies (12 atoms, 160 k-points, bands at 370 k-points): 52 s on 16 vCPUs (Intel Xeon).", "r²SCAN+rVV10 single point with density of states (12 atoms, 75 k-points, 600-point k-mesh for the density of states): 22 s on 16 vCPUs (Intel Xeon).", "r²SCAN+rVV10+SOC single point with density of states (12 atoms, 75 k-points, 600-point k-mesh for the density of states): 1.8 min on 16 vCPUs (Intel Xeon).", "Together these used 2.9 vCPU-hours."]}}